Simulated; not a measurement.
{"formula": "Nd10S19", "space_group": "P4_2/n", "property": "point defect", "of": {"defect": "S vacancy", "site": ["S", "8g", 0.0779, 0.612, 0.7501]}, "method": {"name": "HSE06 supercell at one k-point, with the atoms held where r²SCAN left them after a search in PBEsol, and corrected for its size", "program": "VASP 6.6.1, with our DFT code for the band gap and the permittivities, and pydefect 0.10.1 for the correction", "known_error": "Seven anion vacancies' levels were 0.5 eV from measured ones on average."}, "notes": ["The remaining notes are on the crystal's structure and ground state.", "Nd is calculated as trivalent, with its 4f electrons held in the core, so their moment and levels are left out. Its PAW file is pslibrary's, regenerated with an added f projector that was set by agreement with VASP."], "caution": "Some of these results are doubtful; see the notes after them.", "values": {"host_band_gap_eV": 1.19, "stable_charges": [0], "further_charges_may_be_stable": true, "transition_levels": []}, "structure": {"origin_choice": 2, "cell": {"a": 8.967, "c": 16.221}, "sites": [["Nd", "4e", 0.75, 0.25, 0.1142], ["Nd", "8g", 0.0408, 0.1517, 0.3774], ["Nd", "8g", 0.0557, 0.1455, 0.8973], ["S", "2a", 0.25, 0.25, 0.25], ["S", "4e", 0.75, 0.25, 0.4342], ["S", "8g", 0.0298, 0.6978, 0.2509], ["S", "8g", 0.049, 0.1517, 0.0737], ["S", "8g", 0.0532, 0.1482, 0.5619], ["S", "8g", 0.0779, 0.612, 0.7501]], "relaxed_in": "r²SCAN", "starting_structure": "a calculated one from the Materials Project"}, "ground_state": {"method": "r²SCAN", "program": "our DFT code", "energy_above_hull_meV_per_atom": 0, "magnetic_order_without_4f_moments": "none"}, "notes_on_the_results": {"notes": ["Charges from +2 to −2 were calculated, in a supercell of 116 atoms whose images lie 12.7 Å apart. There, at one mean-value k-point, away from Γ, VASP relaxed nine defect structures with PBEsol, and then, with r²SCAN, the best at each charge that the defect held. A relaxation stops, often at its first step in the second functional, once it is predicted to gain under 4 meV more in the first or 8 meV in the second, and that gain is counted. One that runs out of steps may have up to 50 meV left. The size correction (after Kumagai and Oba) uses a static permittivity of 15.8 to 18.9 by axis. Of three sites it is on the one that is lowest at a charge of 0, by 1.23 and 2.22 eV in PBEsol. Its other charges were started only there, and on another site its levels may differ. Of the six sites that S has, only three were calculated.", "VASP then ran HSE06 on one of the defect's structures and on the perfect cell, with the atoms held. Those are the states that were stable in r²SCAN or might become so, and the hybrid hasn't tested any other charge. The valence-band top is the perfect cell's highest level, moved by r²SCAN's step from its k-point to the true top, and the gap of 1.2 eV is HSE06's by our DFT code. The 4f electrons of Nd are held in the core, so any band edge, level or trapping that they would bring is left out.", "The defect seems to be neutral at every Fermi level, with no level found in the gap. No positive state was found to be stable in the gap. No negative state was found to be stable in the gap.", "Counting from the valence-band top, the study from r²SCAN's energies, in the same gap, has no level in the gap.", "At a charge of 0, its nearest S (at first 2.14 Å away) moves about 0.2 Å inwards.", "The study in r²SCAN has these doubts, which the hybrid hasn't tested. A separate search, for the crystal's doping limits, found this defect lower, with a formation energy at the valence-band top of 0.47 eV at a charge of +2, though perhaps on another site. So a stable charge or a level may be missing or wrong here.", "The remaining notes are on the crystal's structure and ground state.", "At its size, the gap in r²SCAN is typically 20 to 40% too narrow, by our tests, and can be under half the real one."]}, "run_times": {"this_property": ["Our DFT code, r²SCAN single point (58 atoms, 8 k-points): 35 s on 4 vCPUs (AMD EPYC).", "Our DFT code, HSE06 single point (58 atoms, 4 k-points): 3.5 min on 32 vCPUs (AMD EPYC).", "Our DFT code, r²SCAN single point with band energies (58 atoms, 18 k-points, bands at 4 k-points): 19 s on 16 vCPUs (AMD EPYC).", "Our DFT code, r²SCAN DFPT Γ-point phonons, permittivity and Born charges with their ground state (58 atoms, 36 k-points, 144-point k-mesh for the field's response in a reduced basis): 18 min on one H100 GPU.", "pydefect, finite-size charge corrections, 6 runs: 2 to 4 s each on 4 vCPUs (AMD EPYC), summing to 18 s.", "Its runs, timed or not, include those on the perfect crystal, and the semilocal search for the defect's structures."]}}